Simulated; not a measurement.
{"material": "amorphous As₂₈In₁₂Se₆₀", "nominal_atomic_percent": {"As": 28.0, "In": 12.0, "Se": 60.0}, "how_its_cells_were_made": "A learned potential (a NEP) cooled 6 melts of about 100 atoms (starting temperature 1200 K) at 0.7 K/ps, under 0.3 GPa, and another, PET-MAD, annealed them. VASP, in r²SCAN+rVV10 without spin, then relaxed each glass's atoms and volume at 0 K. The melts were cooled under a load, which was chosen to bring six trial glasses near their measured densities. So fast a quench leaves more disorder than a real glass has, and the composition may really crystallise or unmix.", "cell": "Number 2 of 6. One cell's values scatter about the glass's.", "atoms_in_the_cell": {"As": 28, "In": 12, "Se": 60}, "structure": {"method": "A learned potential's quench, last relaxed in r²SCAN+rVV10 by our DFT code.", "cubic_cell_side_angstrom": 14.199, "positions_angstrom": {"As": [[3.51, 0.31, 12.34], [9.79, 2.02, 3.76], [12.96, 6.2, 6.68], [8.26, 0.82, 8.69], [10.61, 12.35, 7.99], [5.21, 6.52, 1.52], [11.64, 9.43, 5.85], [14.13, 11.75, 0.8], [8.53, 9.53, 3.78], [8.51, 4.67, 13.09], [10.97, 3.68, 6.62], [5.14, 8.99, 10.92], [12.48, 13.78, 3.24], [12.39, 4.83, 13.16], [11.66, 4.91, 2.33], [9.47, 11.85, 13.04], [3.14, 7.94, 9.75], [9.89, 0.4, 0.62], [3.12, 9.85, 0.14], [2.57, 0.4, 3.38], [12.56, 9.83, 12.53], [1.63, 7.73, 6.38], [0.17, 11.19, 3.25], [6.97, 9.73, 7.76], [4.73, 9.65, 3.54], [1.12, 13.91, 9.88], [11.02, 3.35, 10.52], [6.56, 2.72, 6.66]], "In": [[4.36, 3.26, 0.18], [1.58, 5.64, 1.19], [13.75, 10.36, 8.94], [4.06, 3.96, 3.95], [2.95, 1.58, 6.95], [0.59, 2.62, 11.67], [9.5, 9.57, 10.23], [7.22, 0.94, 12.28], [13.24, 8.06, 2.1], [1.68, 12.57, 6.34], [9.52, 8.13, 13.77], [4.12, 5.05, 7.71]], "Se": [[3.22, 2.71, 11.86], [3.73, 5.67, 10.19], [14.16, 3.62, 14.16], [9.39, 2.62, 1.48], [5.3, 10.71, 9.26], [10.05, 4.48, 4.25], [13.55, 14.1, 1.09], [0.45, 6.83, 8.31], [2.33, 4.17, 6.03], [0.98, 1.87, 8.86], [0.11, 7.42, 14.05], [3.83, 7.94, 7.39], [3.62, 13.34, 7.73], [2.24, 12.13, 0.37], [3.81, 5.96, 13.81], [7.74, 7.92, 9.07], [11.52, 9.12, 8.36], [13.21, 4.71, 10.84], [7.88, 10.3, 12.22], [5.27, 10.23, 1.25], [13.64, 5.79, 3.39], [12.21, 1.89, 3.88], [3.42, 6.62, 3.2], [2.34, 3.23, 2.02], [4.51, 0.59, 0.3], [3.88, 10.68, 12.18], [0.39, 9.74, 11.26], [11.21, 7.93, 11.73], [10.1, 13.42, 2.7], [10.15, 0.39, 7.24], [0.9, 0.72, 5.13], [4.96, 2.55, 8.44], [6.12, 4.95, 5.9], [6.57, 8.21, 4.16], [1.37, 9.19, 3.03], [6.07, 4.28, 2.06], [5.37, 13.95, 10.96], [13.34, 3.84, 6.44], [10.59, 7.04, 1.89], [7.81, 11.7, 4.7], [12.07, 10.23, 3.1], [6.53, 3.48, 12.37], [7.39, 6.79, 13.19], [5.47, 11.55, 4.92], [11.36, 11.55, 11.31], [10.14, 10.45, 0.67], [10.88, 5.72, 7.85], [13.77, 12.91, 8.21], [8.36, 11.63, 8.66], [13.74, 0.27, 11.63], [9.41, 0.65, 10.79], [7.62, 13.87, 0.33], [9.47, 5.19, 10.9], [8.27, 3.22, 8.32], [11.06, 11.77, 5.72], [4.54, 1.27, 4.52], [0.74, 9.99, 6.62], [11.17, 2.67, 12.78], [2.76, 12.19, 3.88], [9.43, 8.43, 5.71]]}}, "density": {"method": "The volume that VASP's r²SCAN+rVV10 gave after the learned potential's quench.", "known_error": "It was about 4% under the measured density in 32 chalcogenide glasses and films.", "g_per_cm3": 4.76}, "thermal_conductivity": {"method": "Calculated by the harmonic theory of Allen and Feldman, in r²SCAN+rVV10 without spin, by our plane-wave PAW DFT code. That relaxed the cell's atoms again at its volume, to 0.003 eV/Å, and found its force constants by perturbation theory, at 300 eV and Γ. They were interpolated to 4×4×4 wavevectors. The long-ranged forces of the Born charges are left out in this cell, where the filled and empty levels at that k-point, which may be a defect's, lie within 0.5 eV, and the levels there are smeared by 0.05 eV. A mode's diffusivity sums its couplings to the others by the heat flux, and we gave that sum's delta function a Gaussian's standard deviation of 0.39 meV, which is four spacings of the lower half of the modes. The modes have Bose–Einstein statistics, and the structure is frozen at every temperature. Anharmonicity, the long free paths of sound waves, any electrons' heat and a film's interfaces are left out.", "known_error": "It usually reads low, and it failed its check on changes. For about 35 chalcogenide glasses and films at room temperature, it gave a median of about 0.75 of the measured value, and 0.6 to 1.15 for eight in ten. Most bulk selenides read about 0.7, as did Ge₂Sb₂Te₅, the best-measured film, while one laboratory's films and two Te-rich glasses mostly read high. It followed the changes among bulk Ge–Ga–Se glasses, but among like tellurides it did worse than assuming none. Other temperatures are unchecked, and many such glasses soften or crystallise below 600 K.", "cautions": ["Some of these results are doubtful; see the notes after them."], "at_300_k_w_per_m_k": 0.168, "along_x_y_and_z_at_300_k_w_per_m_k": [0.153, 0.18, 0.172], "by_temperature_w_per_m_k": {"100 K": 0.151, "150 K": 0.161, "200 K": 0.165, "250 K": 0.167, "300 K": 0.168, "400 K": 0.169, "500 K": 0.17, "600 K": 0.17}, "notes_on_the_results": {"cautions": ["In this cell, some interpolated modes away from Γ are imaginary, and are left out."]}}, "run_times": ["r²SCAN+rVV10 relaxation, perturbation theory and Allen–Feldman sums in our DFT code (100 atoms): 965 s on 16 vCPUs (AMD EPYC)."]}